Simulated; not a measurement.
{"formula": "ZnAs2O4", "space_group": "P4_2/mbc", "property": "electric field gradients and quadrupole couplings", "method": {"name": "r²SCAN", "program": "dft", "known_error": "In our tests on 74 crystals, 83 quadrupole couplings of various elements lay typically 10% from the measured ones, and within 25% four times in five, though small ones can be far off."}, "notes": ["The gradients are for atoms at rest. Vzz is the tensor's principal value of largest size. A coupling is the size of eQVzz/h, for the isotope's tabulated quadrupole moment Q (Stone, IAEA, INDC(NDS)-0833, 2021). A site's number counts its element's sites in the structure's order.", "The remaining notes are on the crystal's structure and ground state.", "The gap in r²SCAN is typically 20 to 30% too narrow, by our tests."], "structure": {"cell": {"a": 8.404, "c": 5.656}, "sites": [["Zn", "4d", 0, 0.5, 0.25], ["As", "8h", 0.1698, 0.1911, 0], ["O", "8g", 0.1871, 0.6871, 0.25], ["O", "8h", 0.137, 0.3955, 0]], "relaxed_in": "r²SCAN", "starting_structure": "a calculated one from the Alexandria database"}, "values": {"sites": {"Zn": {"Vzz_1e21_V_per_m2": 7.0, "asymmetry": 0.38, "isotope": "67Zn", "quadrupole_coupling_size_MHz": 20.6, "highest_NQR_line_MHz": 6.03}, "As": {"Vzz_1e21_V_per_m2": -28.4, "asymmetry": 0.13, "Vzz_axis": "at right angles to c", "isotope": "75As", "quadrupole_coupling_size_MHz": 213, "highest_NQR_line_MHz": 107}, "O1": {"Vzz_1e21_V_per_m2": 11.9, "asymmetry": 0.77, "isotope": "17O", "quadrupole_coupling_size_MHz": 7.36, "highest_NQR_line_MHz": 2.02}, "O2": {"Vzz_1e21_V_per_m2": 9.84, "asymmetry": 0.13, "isotope": "17O", "quadrupole_coupling_size_MHz": 6.09, "highest_NQR_line_MHz": 1.82}}}, "ground_state": {"method": "r²SCAN", "program": "dft", "energy_above_hull_meV_per_atom": 20, "magnetic_order": "none"}, "notes_on_the_results": {"notes": ["Among the atoms of As, Vzz lies along 4 different directions.", "By Löwdin's projections, As's p orbital along the axis of Vzz holds 0.95 electrons, and the two across it 0.59 each on average. These counts move charge from anions to cations, so they compare only between sites with like neighbours, and to about 0.03 electron. In our tests such counts followed large changes of a gradient, but not always those of about 10%.", "The remaining notes are on the crystal's structure and ground state.", "The crystal lies 20 meV per atom above another structure of this formula, a measured one (COD 9001071) in space group P2_1/c."]}, "run_times": {"this_property": ["r²SCAN single point with electric field gradients (28 atoms, 175 k-points): 11 s on 16 vCPUs (AMD EPYC).", "r²SCAN single point (28 atoms, 175 k-points): 14 s on 16 vCPUs (AMD EPYC).", "Together these used 6.7 vCPU-minutes."]}}